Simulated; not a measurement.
{"formula": "Y2C", "space_group": "Fd-3m", "property": "electron–phonon coupling and superconductivity", "method": {"name": "An attempt at harmonic phonons and their coupling to the electrons by linear response in r²SCAN, without spin–orbit coupling, and then at the isotropic Eliashberg equations, with an assumed μ* of 0.13, the conventional value (arXiv:cond-mat/9604124), which we take at the phonons' root mean square energy", "program": "dft", "known_error": "In our tests on 39 superconductors it gave 0.3 to 5.5 times the measured transition temperature, and typically 1.3 times, on 20 its λ was typically 1.5 times the value inferred from experiment, and a few metals that hardly superconduct, or don't, got transitions of up to 12 K."}, "notes": ["Spin fluctuations are left out, and if they are strong here they would lower the transition, or remove it."], "caution": "Some of these results are doubtful; see the notes after them.", "values": {"electron_phonon_coupling_lambda": null, "superconducting_temperature_K": null}, "structure": {"origin_choice": 2, "cell": {"a": 10.341}, "sites": [["Y", "32e", 0.2402, 0.2402, 0.2402], ["C", "16c", 0, 0, 0]], "relaxed_in": "r²SCAN", "starting_structure": "a calculated one from the Alexandria database"}, "ground_state": {"method": "r²SCAN", "program": "dft", "energy_above_hull_meV_per_atom": 17, "magnetic_order": "ferromagnetic"}, "notes_on_the_results": {"notes": ["No value is given. The ground state has moments, which a run in PBEsol didn't keep, and this calculation is of the crystal without them.", "It is a semimetal or a poor metal, with a plasma energy of 1.4 eV in r²SCAN, whose few carriers depend too much on the functional and the mesh. The run's numbers follow all the same. They may be far off.", "The DFT code relaxed the crystal again in r²SCAN, where its volume is 0.1% larger. Linear response gave its harmonic phonons and their coupling to the electrons, on a mesh that stands for a supercell 15 Å wide. The electrons' smearing of 0.4 eV, with which the phonons were calculated, can hide a weak charge-density wave. For the sums over the Fermi surface, the phonons and their coupling were interpolated onto a much denser mesh.", "Coupling: λ = 0.38, with 1.06 states per eV per atom at r²SCAN's Fermi level. The density of states is averaged over much less than 0.1 eV, and a mean over that range differs from it. The phonons that couple have a logarithmic mean of 19.9 meV and a root mean square of 27.7 meV, so λ⟨ω²⟩ = 289 meV². That product goes inversely as the mass of the atoms that move, so it weighs light atoms most, and compares the strength of scattering only between crystals of like masses. The highest phonon is 62.7 meV.", "Phonons under 16.8 meV give half of λ. By wavevector, the 38% of the zone that couples most strongly gives half. The three lowest of the 36 branches give 15%. By the atoms that move, Y gives 0.28 and C gives 0.10.", "Transition: the isotropic Eliashberg equations give 0.21 K with an assumed repulsion of μ* = 0.13 at the phonons' root mean square energy, 0.57 K with 0.10 and none down to 0.1 K with 0.16. McMillan's formula gives 0.25 K, and Allen and Dynes's 0.26 K.", "The anisotropic equations, which let the gap vary over the Fermi surface as it can in a clean crystal, and follow the density of states away from the Fermi level, give 0.22 K. At a quarter of that temperature, the middle 90% of the states at the Fermi level have gaps of 0.027 to 0.039 meV, a spread of 38% of their mean. With a transition under 1 K, that spread is unsure, and isn't among the values.", "The coupling makes the electrons 1 + λ = 1.38 times as heavy, and with that their heat capacity over the temperature is γ = 10.29 mJ/(mol K²) per formula unit. The bands alone give a plasma energy of E = 1.4 eV and a Fermi speed of v = 0.13 × 10⁶ m/s, in the mean over directions. Without defects, the London penetration depth is then ħc√(1 + λ)/E = 167 nm. Mitrović's fit gives a superconducting gap of Δ = 0.0322 meV for the isotropic transition, and so a coherence length of ħv/(πΔ(1 + λ)) = 600 nm.", "With an eighth of the points on the mesh for the Fermi surface, λ comes out within 1%, and the transition within 0.1 K. The density of states on the mesh for the Fermi surface is 6% above the converged one, so λ is probably about as much too high. The figure that is given for the states at the Fermi level is the converged one, and not the mesh's. The phonons' own mesh wasn't refined.", "The remaining notes are on the crystal's structure and ground state.", "The crystal lies 17 meV per atom above another structure of this formula, a measured one (COD 1531888) in space group R-3m.", "DFT often gives a metal weak moments that the real one lacks, so this one's may not be real."]}, "run_times": {"this_property": ["r²SCAN single point, 2 runs (12 atoms): 6 s (4×4×4 k-mesh) and 8 s (7×7×7 k-mesh) on 4 vCPUs (Intel Xeon).", "r²SCAN relaxation (12 atoms, 5×5×5 k-mesh, 4 steps): 9 s on 4 vCPUs (Intel Xeon).", "r²SCAN DFPT electron–phonon coupling with its ground state, Boltzmann resistivity and Eliashberg equations (12 atoms, 4×4×4 k-mesh, 2×2×2 q-mesh, 12×12×12 fine k- and q-mesh): 8.3 min on 16 vCPUs (AMD EPYC).", "Together these used 2.2 vCPU-hours."]}}